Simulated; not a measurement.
{"formula": "Na3CeAc2Se6", "space_group": "C2/m", "property": "altermagnetism and spin splitting", "method": {"name": "r²SCAN+rVV10", "program": "dft", "known_error": "Its classing of a given order agreed with a second analysis for all 137 antiferromagnets in our tests, so it is as sure as the calculated order and structure."}, "notes": ["These values belong to the calculated collinear order, which may well not be the real one, and another order would have others.", "The values leave out spin–orbit coupling.", "The remaining notes are on the crystal's structure and ground state.", "r²SCAN leaves the 4f electron of trivalent Ce at the Fermi level, which can make an insulator a metal. A partly filled 4f shell has several states in r²SCAN, and a calculation can end in one that is up to 0.1 eV per atom above the lowest.", "r²SCAN+rVV10 can choose the wrong magnetic order, or give one to a crystal that really has none."], "caution": "The crystal's structure or ground state is in some doubt; see the notes after the results.", "values": {"is_altermagnet": false, "largest_spin_moment_within_a_sphere_μB": 1.02}, "structure": {"cell": {"a": 18.769, "b": 4.423, "c": 8.568, "beta": 100.43}, "sites": [["Na", "2a", 0, 0, 0], ["Na", "4i", 0.335, 0, 0.6676], ["Ce", "2c", 0, 0, 0.5], ["Ac", "4i", 0.3342, 0, 0.1707], ["Se", "4i", 0.1625, 0, 0.5768], ["Se", "4i", 0.1662, 0, 0.0828], ["Se", "4i", 0.5007, 0, 0.2622]], "relaxed_in": "r²SCAN+rVV10", "starting_structure": "a calculated one from the Alexandria database"}, "ground_state": {"method": "r²SCAN+rVV10", "program": "dft", "energy_above_hull_meV_per_atom": 5, "magnetic_order": "antiferromagnetic", "kind_of_order_is_decided_in_this_method": false}, "notes_on_the_results": {"notes": ["In the calculated order, spins are opposed in all of the Ce–Ce pairs at 4.42 Å. The real crystal's pattern can be another.", "It isn't an altermagnet, since a translation takes one spin's atoms to the other's, which makes the two spins' bands the same at every k-point. None of the orders that were searched is one.", "The remaining notes are on the crystal's structure and ground state.", "The magnetic order is undecided, since the lowest states are too close to rank with confidence.", "The gap depends on the order: in r²SCAN+rVV10 and on the same k-points, another state, with a net moment of 1.0 μB per formula unit, has a gap that is 0.07 eV narrower.", "Beside the open 4f shell of trivalent Ce, the gap in r²SCAN+rVV10 usually opens at the 4f levels, and one of this size was typically a third of HSE06's in our tests."]}}